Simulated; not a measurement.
{"film": "amorphous In–Ga–Zn oxide (In:Ga:Zn = 1:1:4)", "defect": "one H in an oxygen vacancy", "method": "Plane-wave PAW DFT in VASP 6.6.1, with the potentials In_d, Ga_d_GW, Zn, O and H, at 450 eV, in a periodic amorphous cell of about 72 metal atoms, made self-consistent at the one k-point (¼, ¼, ¼). Each run begins with a rough one in PBEsol, which in a charged cell gives a BRMIX warning, as it starts from neutral atoms. Every run is a single point at a structure that r²SCAN relaxed in our DFT code, in a cell that a learned potential had quenched. A defect's structure is a minimum from a search about one site. It needn't be the lowest there, nor its charge the stable one. The cell has one defect for about 100 O, and a uniform background cancels any charge. Its O are matched to the perfect film's by the least movement, which also names any vacant site, and a distance from the defect is from the nearest of that site and its H. r²SCAN and LAK are meta-GGAs, and HSE06 is a screened hybrid. A hyperfine coupling, as ESR or ENDOR sees it, is between the cell's one unpaired electron and a nucleus, with the atoms at rest, scalar relativity and no spin–orbit coupling. It has an isotropic (Fermi contact) part and a dipolar one, and its principal values include both. The core's polarisation is included for O, and left out for the metals. The nuclear g-factors are 5.586 for ¹H, −0.758 for ¹⁷O, 1.231 for ¹¹⁵In, 1.344 for ⁶⁹Ga and 0.350 for ⁶⁷Zn, from PySCF's table. An atom's spin is that within its own sphere, so the atoms' spins add up to less than one, and H's small sphere holds only about 37% of a neutral H atom's. The spread is the share of the atoms over which the spin lies, by the participation ratio of their spins' sizes. The pattern's standard deviation is that in field of all the ESR lines together, resolved splittings included, from the couplings of all the cell's In, Ga and H, taken as those isotopes, over all directions, at a g of 2 and in a much greater field. It isn't one line's width, and where one nucleus gives most of it, ESR may see separate lines. In, Ga and Zn count as bonded to O within 2.65, 2.35 and 2.5 Å, and to H within 2.45, 2.2 and 2.25, and H to O within 1.3.", "film's_making": "The film is modelled by 6 cubic, periodic and stoichiometric cells of 156 atoms, with no surface and no hydrogen of their own. A learned potential cooled each from a melt, at 10 K/ps from 1,900 to 700 K, at no pressure. 2 more of this film's cells were dropped for beginning to crystallise. r²SCAN relaxed the cells to zero pressure, though a cube keeps a shear stress of about 1 GPa, and aged them: it put a vacancy (neutral, and +2) or a proton at each O, or a hydride beside each metal atom, relaxed, undid that and relaxed again, and kept any form that was over 0.04 eV lower with no O–O or metal–metal bond. A wider search can still find lower ones. A sputtered or ALD film isn't made so, and its structure may differ.", "known_errors": "Such a form is almost never the stable one, and many sites have none. Of about 2,100, 99% lay over the mean of the two neighbouring charges in HSE06, and a neutral H atom by 1.7 to 3.2 eV. In eight small radicals in r²SCAN, each element's largest principal values were on average within 3% of those of PySCF with all electrons. In another, whose spin lies in a p orbital of O, r²SCAN's isotropic part there was 50% too large, and HSE06's 4%. At a Zn with spin in its d shell, the core's term that is left out can exceed the isotropic coupling. In six defects' cells in r²SCAN, four k-points moved the largest isotropic coupling by at most 3%, though in three the gap closed, so a larger cell, which wasn't tried, might not hold the electron so. LAK's and HSE06's values are at r²SCAN's structure, and would differ at their own. No second code has repeated a film.", "lab_check": "Against the largest principal values at ten nuclei, of interstitial Zn in ZnSe, H in CaF₂, muonium in MgO and the radicals ZnH, GaO and InO, HSE06's median miss was 5%, with eight within 30%, which passes our bars of 15% and three quarters. r²SCAN's was 5%, and LAK's 6%. But the only Ga and In among them, in GaO and InO, were 46 and 68% too small in HSE06, 30 and 44% in r²SCAN, and 10 and 12% in LAK. We found no measured coupling of a vacancy, or in a film.", "series": "Hyperfine couplings: single H atoms in oxygen vacancies in amorphous In–Ga–Zn oxide (In:Ga:Zn = 1:1:4)", "cell": {"name": "cell 6, site 94", "atoms_with_no_defect": "In12 Ga12 Zn48 O84", "side_Å": 12.51, "film's_density_g/cm³": 5.7}, "charge": "0", "hydrogen_is": "H on metal", "metals_about_the_vacant_site_in_the_perfect_film": "Ga2Zn2", "about_this_form": ["A wider search in r²SCAN has since found a lower form at this site and charge."], "electrons": "one more than O²⁻, OH⁻, H⁻ and H₂ need", "energy_over_the_mean_of_the_two_neighbouring_charges'_forms_in_HSE06_in_dft,_which_is_positive_if_this_form_is_never_the_stable_one_eV": 1.19, "spin's_spread": {"r²SCAN": 0.05, "LAK": 0.049, "HSE06": 0.044}, "atom_with_the_most_spin_in_its_sphere": {"r²SCAN": "Ga 19", "LAK": "Ga 19", "HSE06": "Ga 19"}, "nuclei,_which_are_any_H_and_the_atoms_with_the_most_spin_or_contact_density": [{"nucleus": "¹H of atom 155", "neighbours_(and_how_many_O_each_metal_has)": "Zn at 1.63 Å (3 O), Ga at 1.83 Å (4 O); nearest O at 2.42 and 2.43 Å", "spin_in_s,_p_and_d": {"r²SCAN": "0.031 0.001 0.000", "LAK": "0.028 0.001 0.000", "HSE06": "0.030 0.001 0.000"}, "isotropic_coupling_MHz": {"HSE06": 116}, "principal_values_MHz": {"HSE06": [112, 115, 121]}}, {"nucleus": "⁶⁹Ga of atom 19", "neighbours": "O at 1.82, 1.84 and 1.92 Å; nearest metal Zn at 2.62 Å", "from_the_defect_Å": 2.21, "in_the_perfect_film": "O at 1.84, 1.84, 1.84 and 1.88 Å; nearest metal Zn at 3.05 Å", "moved_from_there_Å": 0.5, "spin_in_s,_p_and_d": {"r²SCAN": "0.062 0.085 0.014", "LAK": "0.065 0.088 0.013", "HSE06": "0.068 0.091 0.016"}, "isotropic_coupling_MHz": {"HSE06": 1277}, "principal_values_MHz": {"HSE06": [1213, 1216, 1402]}}, {"nucleus": "¹⁷O of atom 118", "neighbours_(and_how_many_O_each_metal_has)": "Ga at 1.82 Å (3 O), In at 2.07 Å (5 O), Zn at 2.11 Å (4 O)", "from_the_defect_Å": 4.0, "in_the_perfect_film": "Ga at 1.88 Å (4 O), Zn at 2.00 Å (4 O), In at 2.21 Å (6 O), Zn at 2.35 Å (4 O)", "moved_from_there_Å": 1.39, "spin_in_s,_p_and_d": {"r²SCAN": "0.005 0.117 0.000", "LAK": "0.005 0.120 0.000", "HSE06": "0.005 0.114 0.000"}, "isotropic_coupling_MHz": {"HSE06": -38.8}, "principal_values_MHz": {"HSE06": [-15.7, -16.6, -84.1]}}, {"nucleus": "⁶⁷Zn of atom 37", "neighbours": "O at 1.91, 1.98 and 1.99 Å; nearest metal Ga at 2.71 Å", "from_the_defect_Å": 2.99, "in_the_perfect_film": "O at 1.96, 1.97, 2.00 and 2.00 Å; nearest metal Zn at 2.96 Å", "moved_from_there_Å": 0.3, "spin_in_s,_p_and_d": {"r²SCAN": "0.042 0.057 0.018", "LAK": "0.044 0.060 0.016", "HSE06": "0.044 0.058 0.016"}, "isotropic_coupling_MHz": {"HSE06": 190}, "principal_values_MHz": {"HSE06": [177, 183, 212]}}, {"nucleus": "¹⁷O of atom 148", "neighbours_(and_how_many_O_each_metal_has)": "Ga at 1.92 Å (4 O), Zn at 1.98 Å (3 O), In at 2.13 Å (5 O)", "from_the_defect_Å": 2.26, "in_the_perfect_film": "Zn at 2.00 Å (4 O), Zn at 2.00 Å (5 O), In at 2.08 Å (5 O), Ga at 2.15 Å (5 O)", "moved_from_there_Å": 0.32, "spin_in_s,_p_and_d": {"r²SCAN": "0.002 0.066 0.000", "LAK": "0.002 0.064 0.000", "HSE06": "0.002 0.061 0.000"}, "isotropic_coupling_MHz": {"HSE06": -11.3}, "principal_values_MHz": {"HSE06": [0.5, 1.3, -35.8]}}, {"nucleus": "⁶⁷Zn of atom 58", "neighbours": "O at 1.87, 2.01 and 2.17 Å; H at 1.63 Å; nearest metal Ga at 2.62 Å", "from_the_defect_Å": 1.37, "in_the_perfect_film": "O at 1.91, 2.00, 2.02, 2.03 and 2.46 Å; nearest metal Zn at 2.77 Å", "moved_from_there_Å": 1.31, "spin_in_s,_p_and_d": {"r²SCAN": "-0.003 0.000 0.021", "LAK": "-0.004 -0.001 0.020", "HSE06": "-0.003 0.001 0.018"}, "isotropic_coupling_MHz": {"HSE06": -13.4}, "principal_values_MHz": {"HSE06": [-9.8, -12.6, -17.7]}}, {"nucleus": "¹¹⁵In of atom 0", "neighbours": "O at 2.07, 2.12, 2.13, 2.16 and 2.29 Å; nearest metal Zn at 3.11 Å", "from_the_defect_Å": 5.38, "in_the_perfect_film": "O at 2.09, 2.12, 2.21, 2.23, 2.40 and 2.52 Å; nearest metal Zn at 3.10 Å", "moved_from_there_Å": 0.48, "spin_in_s,_p_and_d": {"r²SCAN": "-0.001 -0.002 0.000", "LAK": "-0.002 -0.002 0.000", "HSE06": "-0.001 -0.002 0.000"}, "isotropic_coupling_MHz": {"HSE06": -35.4}, "principal_values_MHz": {"HSE06": [-34.1, -34.3, -37.8]}}], "ESR_pattern's_standard_deviation_mT": {"whole": {"r²SCAN": 48.0, "LAK": 49.3, "HSE06": 51.3}, "without_the_nucleus_that_adds_most": {"r²SCAN": 4.9, "LAK": 5.4, "HSE06": 4.6}}, "run_times": ["r²SCAN single point with spin, and hyperfine couplings, in VASP (156 atoms): 1,281 s on 16 vCPUs (AMD EPYC).", "LAK single point with spin, and hyperfine couplings, in VASP (156 atoms): 1,923 s on 16 vCPUs (AMD EPYC).", "HSE06 single point with spin, and hyperfine couplings, in VASP (156 atoms): 4,224 s on 32 vCPUs (AMD EPYC)."]}